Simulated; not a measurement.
{"formula": "Tl2HfSe3", "space_group": "P2_1/m", "property": "point defect", "of": {"defect": "Tl vacancy", "site": ["Tl", "2e", 0.0639, 0.25, 0.1587]}, "method": {"name": "HSE06 supercell at one k-point, with the atoms held where r²SCAN+rVV10 left them after a search in PBEsol, and corrected for its size", "program": "VASP 6.6.1, with our DFT code for the band gap and the permittivities, and pydefect 0.10.1 for the correction"}, "notes": ["A shallow level's depth isn't the hybrid's own, since the model takes its mass and permittivity from the study in r²SCAN.", "The remaining notes are on the crystal's structure and ground state.", "Without spin–orbit coupling, a narrow gap in r²SCAN+rVV10 of a compound of Sb, Te, Hg or Tl can be too wide as well as too narrow.", "With spin–orbit coupling a gap in r²SCAN+rVV10 is usually too narrow, so it needn't be nearer the real one than the gap without."], "caution": "Some of these results are doubtful; see the notes after them.", "values": {"host_band_gap_eV": 1.02, "stable_charges": [0, -1], "transition_levels": [{"charges": "0/-1", "above_valence_band_eV": 0.0, "below_conduction_band_eV": 1.02, "kind": "shallow acceptor"}]}, "structure": {"cell": {"a": 8.146, "b": 3.882, "c": 10.623, "beta": 97.39}, "sites": [["Tl", "2e", 0.0639, 0.25, 0.1587], ["Tl", "2e", 0.7504, 0.25, 0.5038], ["Hf", "2e", 0.4101, 0.25, 0.8345], ["Se", "2e", 0.1307, 0.25, 0.69], ["Se", "2e", 0.4526, 0.25, 0.2891], ["Se", "2e", 0.6913, 0.25, 0.0139]], "relaxed_in": "r²SCAN+rVV10", "starting_structure": "a measured one from the Crystallography Open Database"}, "ground_state": {"method": "r²SCAN+rVV10", "program": "our DFT code", "energy_above_hull_meV_per_atom": 0, "magnetic_order": "none"}, "notes_on_the_results": {"notes": ["Charges from +1 to −1 were calculated, in a supercell of 48 atoms whose images lie 11.3 Å apart. There, at one mean-value k-point, away from Γ, VASP relaxed nine defect structures with PBEsol, and then, with r²SCAN+rVV10, the best at each charge that the defect held. A relaxation stops, often at its first step in the second functional, once it is predicted to gain under 4 meV more in the first or 8 meV in the second, and that gain is counted. One that runs out of steps may have up to 50 meV left. The size correction (after Kumagai and Oba) uses a static permittivity of 21 to 29 by axis. Of two sites it is on the one that is lowest at a charge of −1, by 0.19 eV in PBEsol. Its other charges were started only there, and on another site its levels may differ.", "VASP then ran HSE06 on two of the defect's structures and on the perfect cell, with the atoms held. Those are the states that were stable in r²SCAN or might become so, and the hybrid hasn't tested any other charge. The valence-band top is the perfect cell's highest level, moved by r²SCAN's step from its k-point to the true top, and the gap of 1.0 eV is HSE06's by our DFT code. These values leave out spin–orbit coupling, which narrows the ground state's gap by 0.13 eV.", "As the Fermi level rises through the gap, the defect's charge goes from 0 to −1. (0/−1) is shallow: no deeper state of its hole was found, and a hydrogen-like model with a calculated band mass of 0.32 free-electron masses binds it by under 0.01 eV. No positive state was found to be stable in the gap.", "Counting from the valence-band top, the study from r²SCAN+rVV10's energies, in the same gap, has (0/−1) shallow, under 0.01 eV from the valence-band top by a hydrogen-like model.", "At a charge of −1, its 6 nearest Se (at first 3.09 to 3.47 Å away) move about 0.05 Å inwards.", "In HSE06 some of the charge is in a band at a charge of 0, so that state is left out.", "These further numbers aren't settled. A state at a charge of 0 isn't counted, since some of the charge is in a band. If it is counted, then by HSE06's own states, at 0 and −1, (0/−1) lies 0.20 eV inside the valence band. The energy of so spread a hole depends on the cell. At its one k-point, the perfect crystal's highest filled level lies 0.33 eV below the valence-band top, and the hole gains up to 0.10 eV by exchange with itself."], "on_the_method": {"known_error": "This sort of defect wasn't checked systematically, but donors' levels deeper than 0.1 eV were 0.3 eV from measured ones on average, and anion vacancies' 0.5 eV."}}, "run_times": {"this_property": ["Our DFT code, r²SCAN single point, 2 runs (12 atoms): 16 s (30 k-points) and 35 s (120 k-points) on 4 vCPUs (AMD EPYC).", "Our DFT code, r²SCAN single point with band energies (12 atoms, 72 k-points, bands at 137 k-points): 18 s on 16 vCPUs (AMD EPYC).", "Our DFT code, r²SCAN single point with band energies (12 atoms, 72 k-points, bands at 28 k-points): 30 s on 4 vCPUs (AMD EPYC).", "Our DFT code, HSE06 single point with band energies (12 atoms, 48 k-points, bands at 1 k-point): 3.3 min on 16 vCPUs (AMD EPYC).", "Our DFT code, r²SCAN single point with band energies (12 atoms, 70 k-points, bands at 4 k-points): 19 s on 4 vCPUs (AMD EPYC).", "Our DFT code, r²SCAN DFPT Γ-point phonons, permittivity and Born charges with their ground state (12 atoms, 72 k-points, 270-point k-mesh for the density and further k-points of its own for the field's response): 11 s on one H100 GPU.", "pydefect, finite-size charge corrections, 9 runs: 2 s each on 4 vCPUs, summing to 18 s.", "Its runs, timed or not, include those on the perfect crystal, and the semilocal search for the defect's structures."]}}